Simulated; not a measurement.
{"formula": "Ag5I4Cl", "space_group": "R3m", "property": "electric field gradients and quadrupole couplings", "method": {"name": "r²SCAN+rVV10", "program": "dft", "known_error": "In our tests on 74 crystals, 83 quadrupole couplings of various elements lay typically 10% from the measured ones, and within 25% four times in five, though small ones can be far off."}, "notes": ["The gradients are for atoms at rest. Vzz is the tensor's principal value of largest size. A coupling is the size of eQVzz/h, for the isotope's tabulated quadrupole moment Q (Stone, IAEA, INDC(NDS)-0833, 2021). A site's number counts its element's sites in the structure's order.", "Spin–orbit coupling is left out, which can move the gradients at and beside I. In our tests it moved some heavy elements' by next to nothing, and Bi's in Bi₂Se₃ by over half.", "The remaining notes are on the crystal's structure and ground state.", "r²SCAN+rVV10 puts Cu's and Ag's filled d levels too high, so such a compound's gap is typically 1 to 2 eV too narrow, and can close.", "With spin–orbit coupling a gap in r²SCAN+rVV10 is usually too narrow, so it needn't be nearer the real one than the gap without."], "structure": {"cell": {"a": 4.538, "c": 55.105}, "sites": [["Ag", "3a", 0, 0, 0], ["Ag", "3a", 0, 0, 0.1942], ["Ag", "3a", 0, 0, 0.402], ["Ag", "3a", 0, 0, 0.5971], ["Ag", "3a", 0, 0, 0.7907], ["I", "3a", 0, 0, 0.051], ["I", "3a", 0, 0, 0.2451], ["I", "3a", 0, 0, 0.6481], ["I", "3a", 0, 0, 0.8422], ["Cl", "3a", 0, 0, 0.4487]], "relaxed_in": "r²SCAN+rVV10", "starting_structure": "a calculated one from the Alexandria database"}, "values": {"sites": {"Ag1": {"Vzz_1e21_V_per_m2": -0.1, "asymmetry": 0.0}, "Ag2": {"Vzz_1e21_V_per_m2": -0.064, "asymmetry": 0.0}, "Ag3": {"Vzz_1e21_V_per_m2": -0.88, "asymmetry": 0.0}, "Ag4": {"Vzz_1e21_V_per_m2": -0.098, "asymmetry": 0.0}, "Ag5": {"Vzz_1e21_V_per_m2": 1.12, "asymmetry": 0.0}, "I1": {"Vzz_1e21_V_per_m2": 3.23, "asymmetry": 0.0, "isotope": "127I", "quadrupole_coupling_size_MHz": 53.7, "highest_NQR_line_MHz": 16.1}, "I2": {"Vzz_1e21_V_per_m2": 3.35, "asymmetry": 0.0, "isotope": "127I", "quadrupole_coupling_size_MHz": 55.7, "highest_NQR_line_MHz": 16.7}, "I3": {"Vzz_1e21_V_per_m2": 3.35, "asymmetry": 0.0, "isotope": "127I", "quadrupole_coupling_size_MHz": 55.7, "highest_NQR_line_MHz": 16.7}, "I4": {"Vzz_1e21_V_per_m2": 2.45, "asymmetry": 0.0, "isotope": "127I", "quadrupole_coupling_size_MHz": 40.8, "highest_NQR_line_MHz": 12.2}, "Cl": {"Vzz_1e21_V_per_m2": -2.58, "asymmetry": 0.0, "Vzz_axis": "along c (towards a neighbouring Ag)", "isotope": "35Cl", "quadrupole_coupling_size_MHz": 5.09, "highest_NQR_line_MHz": 2.54}}}, "ground_state": {"method": "r²SCAN+rVV10", "program": "dft", "energy_above_hull_meV_per_atom": 45, "magnetic_order": "none"}, "notes_on_the_results": {"notes": ["By Löwdin's projections, Cl's p orbital along the axis of Vzz holds 1.89 electrons, and the two across it 1.86 each on average. These counts move charge from anions to cations, so they compare only between sites with like neighbours, and to about 0.03 electron. In our tests an imbalance of under 0.2 electron followed the gradient poorly."]}, "run_times": {"this_property": ["r²SCAN+rVV10 single point with electric field gradients (10 atoms, 128 k-points): 56 s on 4 vCPUs (Intel Xeon).", "r²SCAN+rVV10 single point (10 atoms, 128 k-points): 47 s on 4 vCPUs (Intel Xeon).", "Together these used 6.9 vCPU-minutes."]}}